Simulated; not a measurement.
{"formula": "Cu2HgSiTe2S2", "space_group": "C2", "property": "phonon spectrum", "method": {"name": "harmonic phonons by finite displacements in r²SCAN", "program": "The DFT code for the forces and phonopy 4.13 for the dynamical matrices, with our own scripts for the force constants, their interpolation and the sums", "known_error": "In our tests of r²SCAN on insulators without moments, the highest optical frequency at Γ, without any longitudinal shift, was typically 1.3% from the measured one (91 crystals) and the entropy at 298 K 1.2% (62), with nine in ten within about 6 and 4%, but one soft polar mode was 30% too low. Those tests had phonopy's usual interpolation, and not this one, which hasn't been tested against measurement. It's least sure for the softest sound waves, which it can make too stiff or too soft, and so for the displacements, above all in layers, chains or molecules."}, "notes": ["The force constants are from frozen waves at 6 distinct wavevectors, on a superlattice that is at least 11 Å across.", "The LO–TO splitting is from Born charges and ε∞ found by perturbation theory with r²SCAN.", "The optical frequencies at Γ are without the shift of the longitudinal modes.", "The sums over the modes are given whether or not the crystal survives to each temperature, and leave out anharmonicity and thermal expansion.", "An instability between the calculated wavevectors could be missed, as could a weak one to a uniform strain.", "The Debye temperature is that of a Debye spectrum with the same mean frequency, and can lie far from the usual one, which rests on the sound waves.", "Wavevectors q are in the reciprocal axes of the conventional cell.", "The values leave out spin–orbit coupling.", "The remaining notes are on the crystal's structure and ground state.", "r²SCAN puts Cu's and Ag's filled d levels too high, so such a compound's gap is typically 0.6 to 1.1 eV too narrow, and can close."], "values": {"has_imaginary_modes": false, "highest_frequency_cm-1": 483, "optical_frequencies_at_gamma_cm-1": [37, 42, 55, 74, 97, 100, 120, 125, 132, 148, 152, 154, 194, 229, 235, 253, 257, 278, 353, 409, 467], "highest_longitudinal_frequency_at_gamma_cm-1": 483, "frequencies_at_zone_boundary_cm-1": {"q = (1, 0, 0)": [31, 34, 41, 55, 55, 69, 84, 87, 110, 121, 132, 136, 142, 144, 159, 185, 232, 241, 248, 260, 272, 359, 419, 479], "q = (1, 0, 1/2)": [33, 40, 46, 60, 61, 72, 85, 86, 115, 119, 122, 136, 146, 149, 152, 185, 236, 241, 248, 264, 270, 356, 419, 474], "q = (1/2, 1/2, 0)": [34, 40, 46, 59, 63, 72, 85, 93, 106, 120, 121, 131, 141, 152, 157, 188, 233, 237, 252, 260, 278, 353, 427, 468], "q = (0, 0, 1/2)": [35, 42, 42, 55, 69, 77, 85, 95, 99, 114, 130, 134, 136, 144, 158, 194, 237, 238, 247, 255, 280, 366, 418, 467], "q = (1/2, 1/2, 1/2)": [35, 36, 37, 46, 54, 67, 79, 88, 118, 122, 124, 137, 142, 151, 156, 186, 232, 238, 250, 259, 279, 362, 419, 477]}, "dispersion_cm-1": {"(ζ, 0, 0)": {"ζ = 0": [0, 0, 0, 38, 42, 56, 74, 97, 101, 121, 125, 135, 148, 152, 153, 194, 229, 241, 253, 257, 278, 356, 409, 475], "ζ = 1/4*": [16, 17, 26, 39, 43, 58, 73, 96, 101, 122, 126, 135, 147, 151, 155, 193, 229, 241, 253, 256, 277, 357, 411, 475], "ζ = 1/2*": [26, 28, 39, 46, 47, 68, 72, 93, 100, 123, 129, 136, 144, 149, 157, 190, 231, 242, 251, 257, 275, 358, 414, 476], "ζ = 3/4*": [30, 33, 41, 52, 53, 69, 81, 89, 104, 123, 131, 136, 142, 146, 158, 186, 232, 242, 248, 259, 273, 359, 417, 478], "ζ = 1": [31, 34, 41, 55, 55, 69, 84, 87, 110, 121, 132, 136, 142, 144, 159, 185, 232, 241, 248, 260, 272, 359, 419, 479]}, "(0, ζ, 0)": {"ζ = 0": [0, 0, 0, 37, 44, 55, 74, 98, 100, 120, 132, 132, 149, 152, 154, 194, 233, 235, 253, 257, 280, 353, 428, 467], "ζ = 1/4*": [26, 31, 42, 44, 56, 61, 76, 95, 96, 120, 128, 132, 147, 153, 154, 191, 234, 235, 255, 256, 280, 353, 429, 466], "ζ = 1/2*": [33, 41, 45, 58, 67, 71, 88, 90, 102, 120, 123, 131, 142, 153, 155, 188, 234, 236, 252, 259, 278, 353, 428, 468], "ζ = 3/4*": [35, 40, 41, 58, 59, 69, 86, 88, 113, 119, 128, 135, 141, 148, 157, 186, 233, 241, 247, 261, 274, 357, 423, 474], "ζ = 1": [31, 34, 41, 55, 55, 69, 84, 87, 110, 121, 132, 136, 142, 144, 159, 185, 232, 241, 248, 260, 272, 359, 419, 479]}, "(0, 0, ζ)": {"ζ = 0": [0, 0, 0, 40, 42, 55, 74, 97, 100, 123, 125, 134, 148, 153, 153, 194, 229, 243, 253, 257, 278, 367, 409, 469], "ζ = 1/8*": [16, 20, 28, 41, 44, 57, 74, 96, 100, 123, 125, 134, 147, 151, 155, 194, 230, 242, 254, 255, 278, 367, 411, 469], "ζ = 1/4*": [27, 33, 40, 47, 57, 65, 73, 94, 98, 122, 127, 134, 143, 149, 157, 193, 233, 241, 251, 254, 279, 367, 414, 468], "ζ = 3/8*": [33, 39, 42, 53, 66, 75, 82, 93, 96, 118, 129, 133, 138, 146, 158, 193, 236, 240, 248, 255, 280, 366, 416, 468], "ζ = 1/2": [35, 42, 42, 55, 69, 77, 85, 95, 99, 114, 130, 134, 136, 144, 158, 194, 237, 238, 247, 255, 280, 366, 418, 467]}}, "density_of_states": {"bin_width_cm-1": 25, "percent_of_modes": [0, 14, 11, 9, 9, 13, 7, 4, 0, 11, 7, 3, 0, 0, 4, 0, 4, 0, 3, 1]}, "mean_frequency_cm-1": 171, "mean_frequency_by_element_cm-1": {"Cu": 111, "Hg": 58, "Si": 337, "Te": 119, "S": 255}, "debye_temperature_of_the_mean_frequency_K": 327, "widest_gap_cm-1": 71, "branch_groups": [{"branches": 15, "range_cm-1": [0, 159], "kinetic_energy_percent": {"Te": 37, "Cu": 37, "Hg": 20}}, {"branches": 1, "range_cm-1": [185, 194], "kinetic_energy_percent": {"S": 47, "Si": 26, "Cu": 17}}, {"branches": 5, "range_cm-1": [229, 281], "kinetic_energy_percent": {"S": 80}}, {"branches": 1, "range_cm-1": [352, 367], "kinetic_energy_percent": {"Si": 86}}, {"branches": 1, "range_cm-1": [409, 429], "kinetic_energy_percent": {"Si": 57, "S": 42}}, {"branches": 1, "range_cm-1": [466, 483], "kinetic_energy_percent": {"Si": 62, "S": 38}}], "zero_point_energy_meV_per_atom": 31.7, "vibrational_free_energy_meV_per_atom": {"50 K": 31, "100 K": 25, "200 K": 2, "298 K": -32, "600 K": -177, "1000 K": -430}, "vibrational_entropy_J_per_K_mol_atoms": {"50 K": 6.5, "100 K": 15.3, "200 K": 28.4, "298 K": 37.3, "600 K": 54.0, "1000 K": 66.6}, "isochoric_heat_capacity_J_per_K_mol_atoms": {"50 K": 9.4, "100 K": 16.0, "200 K": 21.3, "298 K": 23.1, "600 K": 24.4, "1000 K": 24.8}, "isochoric_specific_heat_at_298_K_J_per_g_K": 0.274, "mean_on_site_force_constant_N_per_m": {"Cu": 56, "Hg": 61, "Si": 212, "Te": 131, "S": 140}, "rms_displacement_along_one_axis_at_298_K_Å": {"Cu": 0.132, "Hg": 0.146, "Si": 0.092, "Te": 0.1, "S": 0.101}, "rms_displacement_along_one_axis_at_0_K_Å": {"Cu": 0.054, "Hg": 0.044, "Si": 0.049, "Te": 0.038, "S": 0.051}, "rms_displacement_by_axis_at_298_K_Å": {"Cu": {"a": 0.132, "b": 0.131, "c": 0.132}, "Hg": {"a": 0.139, "b": 0.139, "c": 0.147}, "Si": {"a": 0.09, "b": 0.092, "c": 0.093}, "Te": {"a": 0.105, "b": 0.1, "c": 0.101}, "S": {"a": 0.095, "b": 0.101, "c": 0.101}}}, "structure": {"cell": {"a": 12.314, "b": 5.816, "c": 5.8, "beta": 116.01}, "sites": [["Cu", "4c", 0.2499, 0, 0.3033], ["Hg", "2a", 0, 0.5007, 0], ["Si", "2b", 0, 0.0482, 0.5], ["Te", "4c", 0.1412, 0.7927, 0.861], ["S", "4c", 0.1261, 0.2376, 0.4032]], "relaxed_in": "r²SCAN", "starting_structure": "a calculated one from the Open Quantum Materials Database"}, "ground_state": {"method": "r²SCAN", "program": "dft", "energy_above_hull_meV_per_atom": 76, "magnetic_order": "none"}, "notes_on_the_results": {"notes": ["For the interpolation, each force constant, apart from the dipoles' part, which is summed by Ewald's method, is shared among its pair's periodic images, with weights that fall as the seventh power of their distance, and the shares are then adjusted to meet Born and Huang's conditions of rotational invariance and zero stress. That leaves the modes at the superlattice's own wavevectors as they were calculated.", "The zone's boundary is listed only where a wave doubles the cell. The softest mode there has 82% of its kinetic energy on Hg. Hg moves furthest.", "The dispersion's lines are in the reciprocal axes of the conventional cell, and run from Γ up to the wave that doubles the primitive cell. A point with * is interpolated, which is least sure for the lowest branches, and can make a real mode imaginary, or an imaginary one real. At ζ = 0 the longitudinal modes have their shift for that direction."]}, "run_times": {"this_property": ["r²SCAN single point (8 atoms, 288 k-points): 45 s on 4 vCPUs (AMD EPYC).", "r²SCAN single point, 113 runs: from 14 s (8 atoms, 288 k-points) to 45 s (16 atoms, 144 k-points) on 16 vCPUs, summing to 48 min.", "r²SCAN DFPT permittivity and Born charges with their ground state (8 atoms, 216 k-points, further k-points of its own for the field's response): 97 s on 16 vCPUs (AMD EPYC).", "phonopy, phonon spectrum and thermal properties from given force constants (8 atoms): 3 s on 4 vCPUs (AMD EPYC).", "phonopy, phonon spectrum and thermal properties from given force constants (8 atoms): 18 s on 1 vCPU (Intel Xeon).", "phonopy, phonon density of states from given force constants (8 atoms): 8 s on 1 vCPU (Intel Xeon).", "phonopy, phonon dispersion from given force constants (8 atoms): 1 s on 1 vCPU (Intel Xeon).", "Together these used 13 vCPU-hours."]}}